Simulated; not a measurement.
{"material": "amorphous Ta₅₁Al₄₉ oxide", "family": "amorphous high-κ oxides", "design": {"base": "Ta", "second": "Al", "second_percent": 49, "third": null, "third_percent": 0, "fourth": null, "fourth_percent": 0, "nitrogen": 0}, "nominal_atomic_percent": {"Al": 16.28, "O": 66.78, "Ta": 16.94}, "method": "One cell of this glass, which learned potentials quenched from the melt and DFT then relaxed. One cell's values scatter about the glass's. Springs kept the hot anions from pairing. So fast a quench leaves more disorder than a real glass has, and the composition may really crystallise or unmix. VASP then calculated the cells in r²SCAN+rVV10 at one k-point, without spin. A cell counts as relaxed if no force is over 0.15 eV/Å. A learned potential proposes how the ions follow a strain or a field, and directions in which it slides are pinned. That can leave one cell's modulus a fifth too high. The moduli are Voigt's averages, an upper bound. Neighbours are counted within 1.32 times the cation's usual distance to its three nearest anions, and their means are over the cations. The mean bond length averages each kind of bond's median. The formation energy is from the elements' crystals and molecules, whose runs had their own cutoff and k-meshes, with no correction. The electrons' responses are plain r²SCAN's. The spectrum is of independent electrons on a finer mesh, with the empty bands raised by HSE06's shift. Tauc's line is fitted where α is 30,000 to 200,000 per cm, and no gap is given where it ends well below the cells' lowest transitions. The index is at 633 nm, from ε∞ in a finite field, with that spectrum's dispersion.", "check_against_measurements": {"summary": "Against measurements on dense films and bulk glasses of oxides and oxynitrides, this method's mean error, and its root-mean-square error in a change, were: density 1% low and 5% (45 cases); Young's modulus 18% low and 21% (29 cases); index 1% high and 3% (34 cases); dielectric constant κ 3% low and 37% (76 cases); Tauc gap 13% low and 23% (31 cases, and 1 with no value). Over amorphous materials of all sorts, they were 1% high and 2% for 50 bond lengths, and 1% high and 13% for 53 coordination numbers. No formation energy or thermal conductivity was compared.", "properties": {"density": {"bar": "met", "least_change_taken_as_resolved": "12%"}, "Young's modulus": {"bar": "missed, with an error in a change of 21% (23% among films), against a bar of 11% and 64% for predicting no change", "least_change_taken_as_resolved": "26%"}, "refractive index": {"bar": "missed, with an error in a change of 4.1% among films, against a bar of 3.5% and 19% for predicting no change", "least_change_taken_as_resolved": "7%"}, "dielectric constant κ": {"bar": "missed, with an error in a change of 37% (45% among films), against a bar of 15% and 90% for predicting no change", "least_change_taken_as_resolved": "57%"}, "Tauc gap": {"bar": "missed, with an error in a change of 23%, against a bar of 9% and 39% for predicting no change", "least_change_taken_as_resolved": "26%"}, "mean bond length": {"bar": "missed, with an error in a change of 2.7% among films, against a bar of 2% and 22% for predicting no change", "least_change_taken_as_resolved": "4%"}, "mean coordination number": {"bar": "missed, with an error in a change of 13% (15% among films), against a bar of 10% and 69% for predicting no change", "least_change_taken_as_resolved": "17%"}}}, "atoms_in_the_cell": {"Al": 17, "O": 68, "Ta": 17}, "density_g_per_cm3": 5.719, "youngs_modulus_gpa": 79.296, "mean_coordination": 4.912, "mean_bond_length_angstrom": 1.877, "formation_energy_ev_per_atom": -3.056, "bulk_modulus_gpa": 50.705, "shear_modulus_gpa": 31.991, "failures": [], "structure_from_the_learned_potential": {"cubic_cell_side_angstrom": 11.06, "positions_angstrom": {"Al": [[1.483, 3.938, 8.849], [5.987, 2.792, 8.96], [8.924, 3.991, 2.765], [6.218, 7.522, 3.071], [1.095, 5.949, 4.788], [10.125, 1.938, 10.448], [5.539, 9.36, 6.719], [7.315, 1.961, 0.729], [9.118, 5.033, 10.674], [4.054, 7.838, 9.497], [1.81, 10.575, 2.989], [7.96, 7.8, 6.002], [2.419, 6.471, 7.343], [4.047, 0.603, 5.124], [5.323, 6.581, 5.553], [8.484, 6.721, 1.462], [7.973, 10.756, 10.103]], "O": [[10.305, 2.969, 3.001], [1.512, 4.787, 10.422], [6.865, 7.237, 4.662], [6.3, 10.654, 10.622], [2.862, 10.29, 4.523], [1.579, 7.04, 1.612], [6.132, 2.888, 10.809], [0.833, 6.229, 6.515], [5.497, 3.711, 2.728], [8.979, 6.365, 6.423], [4.77, 1.483, 8.984], [10.725, 6.406, 3.915], [0.312, 1.663, 0.677], [3.017, 7.012, 10.765], [4.588, 6.977, 3.573], [0.605, 8.663, 10.609], [9.349, 5.255, 1.682], [4.272, 4.972, 0.72], [1.938, 7.471, 4.489], [7.713, 3.355, 1.636], [6.824, 0.778, 1.883], [6.757, 6.313, 1.894], [7.275, 9.42, 6.521], [10.654, 0.957, 9.079], [9.371, 8.655, 5.187], [9.997, 3.598, 10.589], [10.961, 6.724, 8.915], [1.567, 4.492, 2.262], [5.038, 9.491, 8.393], [7.866, 4.192, 4.164], [5.414, 4.685, 5.502], [4.293, 2.476, 5.227], [2.241, 2.684, 6.883], [8.209, 7.685, 8.835], [3.082, 9.177, 2.333], [1.573, 1.277, 3.267], [2.056, 4.44, 4.818], [9.131, 0.488, 6.067], [2.936, 7.796, 8.213], [0.66, 0.267, 6.757], [3.787, 9.217, 10.651], [10.348, 9.186, 8.033], [5.969, 4.464, 8.483], [9.356, 6.836, 10.992], [6.36, 6.908, 7.039], [5.873, 9.142, 2.473], [2.595, 0.01, 9.4], [7.011, 1.722, 4.955], [0.385, 9.538, 3.207], [1.715, 10.621, 1.054], [8.186, 10.987, 8.371], [8.529, 1.242, 10.789], [7.298, 5.259, 10.791], [6.925, 2.0, 7.667], [5.565, 7.004, 9.703], [4.592, 0.555, 3.357], [8.781, 8.092, 2.471], [3.644, 6.055, 6.101], [2.629, 2.569, 1.038], [3.352, 0.333, 6.787], [2.745, 4.791, 7.927], [4.586, 8.394, 5.652], [9.097, 9.612, 10.684], [5.527, 10.973, 5.923], [4.092, 0.517, 0.487], [8.72, 5.165, 8.837], [0.009, 3.993, 7.892], [1.847, 2.309, 9.451]], "Ta": [[2.385, 5.46, 0.789], [10.049, 10.943, 7.636], [2.109, 8.577, 0.564], [4.632, 10.81, 9.679], [6.234, 3.36, 4.414], [2.183, 1.134, 0.003], [10.212, 5.65, 7.628], [7.284, 0.592, 6.5], [9.835, 8.206, 9.694], [10.223, 8.196, 3.666], [5.306, 10.833, 1.898], [3.369, 4.048, 6.041], [6.066, 4.548, 1.021], [0.917, 2.683, 2.27], [2.027, 1.039, 7.749], [6.87, 6.139, 8.724], [3.403, 8.418, 4.107]]}}, "structure_relaxed_by_dft": {"cubic_cell_side_angstrom": 11.031, "positions_angstrom": {"Al": [[1.462, 3.945, 8.814], [5.954, 2.818, 8.903], [8.895, 3.987, 2.786], [6.122, 7.479, 3.042], [1.058, 5.815, 4.762], [10.142, 1.92, 10.421], [5.655, 9.067, 6.776], [7.292, 1.94, 0.723], [9.108, 5.001, 10.651], [4.06, 7.855, 9.498], [1.854, 10.62, 2.986], [8.086, 7.827, 5.776], [2.362, 6.476, 7.316], [4.076, 0.526, 5.198], [5.222, 6.582, 5.542], [8.516, 6.695, 1.459], [7.96, 10.746, 10.065]], "O": [[10.274, 2.953, 3.009], [1.537, 4.813, 10.376], [6.786, 7.232, 4.648], [6.289, 10.682, 10.579], [2.804, 10.247, 4.57], [1.52, 7.088, 1.617], [6.142, 2.904, 10.755], [0.791, 6.189, 6.478], [5.46, 3.7, 2.743], [8.811, 6.353, 6.44], [4.717, 1.533, 8.969], [10.618, 6.127, 3.904], [0.352, 1.69, 0.703], [3.012, 7.057, 10.793], [4.48, 6.986, 3.529], [0.61, 8.704, 10.555], [9.31, 5.177, 1.61], [4.284, 5.004, 0.746], [1.661, 7.47, 4.376], [7.673, 3.334, 1.651], [6.779, 0.78, 1.89], [6.787, 6.28, 1.93], [7.373, 9.332, 6.437], [10.663, 0.933, 9.035], [9.566, 8.547, 5.07], [10.024, 3.586, 10.511], [10.925, 6.692, 8.851], [1.528, 4.573, 2.276], [5.058, 9.425, 8.407], [7.814, 4.171, 4.173], [5.336, 4.707, 5.505], [4.3, 2.431, 5.278], [2.229, 2.678, 6.91], [8.152, 7.67, 8.868], [3.166, 9.195, 2.367], [1.635, 1.337, 3.278], [2.014, 4.31, 4.787], [9.095, 0.481, 6.018], [2.938, 7.764, 8.21], [0.662, 0.235, 6.701], [3.787, 9.241, 10.649], [10.286, 9.137, 7.988], [5.945, 4.494, 8.433], [9.403, 6.804, 10.955], [6.064, 7.07, 7.106], [5.962, 9.073, 2.35], [2.583, 0.029, 9.417], [6.933, 1.662, 4.897], [0.496, 9.516, 3.077], [1.778, 10.652, 1.074], [8.148, 10.972, 8.334], [8.537, 1.246, 10.767], [7.288, 5.292, 10.756], [6.861, 2.014, 7.603], [5.553, 6.999, 9.775], [4.6, 0.446, 3.426], [9.027, 8.009, 2.434], [3.484, 6.086, 5.965], [2.658, 2.671, 1.057], [3.334, 0.318, 6.837], [2.731, 4.803, 7.882], [4.508, 8.4, 5.608], [9.052, 9.585, 10.668], [5.523, 10.808, 6.011], [4.118, 0.571, 0.493], [8.679, 5.145, 8.819], [11.015, 3.977, 7.854], [1.839, 2.335, 9.446]], "Ta": [[2.391, 5.485, 0.786], [10.018, 10.905, 7.57], [2.089, 8.631, 0.601], [4.62, 10.805, 9.628], [6.176, 3.339, 4.429], [2.229, 1.211, 0.03], [10.13, 5.621, 7.589], [7.235, 0.568, 6.466], [9.834, 8.2, 9.686], [10.488, 8.022, 3.595], [5.287, 10.762, 1.903], [3.341, 4.024, 6.034], [6.078, 4.537, 1.017], [0.936, 2.742, 2.301], [1.979, 1.027, 7.763], [6.828, 6.192, 8.706], [3.258, 8.379, 4.149]]}}, "run_times": ["melt and quench on the learned potential PET-MAD-S 1.6 (with VASP's single points, to correct its pressure), 5 runs (102 to 103 atoms): 3,236 to 5,761 s each on 4 vCPUs (AMD EPYC, Intel Xeon).", "r²SCAN+rVV10 relaxation in VASP, 6 runs (102 to 103 atoms): 278 to 1,707 s each on 16 vCPUs (AMD EPYC, Intel Xeon).", "r²SCAN response to a field in VASP, 4 runs (102 to 103 atoms): 1,417 to 2,252 s each on 16 vCPUs (AMD EPYC, Intel Xeon).", "r²SCAN response to a field in VASP (again, by damped steps, as the Born charges had missed their sum rule), 2 runs (102 atoms): 1,532 to 3,707 s each on 16 vCPUs (AMD EPYC, Intel Xeon).", "r²SCAN+rVV10 force constants in VASP, 4 runs (102 to 103 atoms): 587 to 762 s each on 16 vCPUs (AMD EPYC, Intel Xeon).", "r²SCAN+rVV10 elastic constants in VASP, 6 runs (102 to 103 atoms): 669 to 1,318 s each on 16 vCPUs (AMD EPYC, Intel Xeon).", "HSE06 levels in VASP, 4 runs (102 to 103 atoms): 152 to 222 s each on 16 vCPUs (AMD EPYC, Intel Xeon).", "r²SCAN optical spectrum in VASP, 4 runs (102 to 103 atoms): 532 to 954 s each on 16 vCPUs (AMD EPYC, Intel Xeon).", "melt and quench on the learned potential PET-MAD-S 1.6 (102 atoms): 5,480 s on 4 vCPUs (Intel Xeon)."]}